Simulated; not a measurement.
{"formula": "Sr2AgAu", "space_group": "Pmc2_1", "property": "plasma frequency and Fermi velocity", "method": {"name": "r²SCAN", "program": "The DFT code and BoltzTraP2 26.3.1", "known_error": "In our tests on 28 metals, its plasma frequencies missed the measured ones by 13% in the median and were mostly too high, most of all in the magnets Fe and FeSn, at 1.7 and 2.6 times the measured."}, "notes": ["BoltzTraP2 interpolated the bands from 156 irreducible k-points. The sums over the Fermi surface are at 300 K, without spin–orbit coupling. The plasma frequency is Drude's, unscreened. All electrons are taken to have one mean free path λ, which isn't calculated. Correlations that make electrons heavier are left out."], "structure": {"cell": {"a": 4.732, "b": 6.273, "c": 8.176}, "sites": [["Sr", "2a", 0, 0.1128, 0], ["Sr", "2b", 0.5, 0.377, 0.3622], ["Ag", "2a", 0, 0.377, 0.6479], ["Au", "2b", 0.5, 0.1249, 0.7185]], "relaxed_in": "r²SCAN", "starting_structure": "a calculated one from the Open Quantum Materials Database"}, "values": {"plasma_frequency_eV": 3.47, "rms_fermi_velocity_1e5_m_per_s": 5.3, "resistivity_times_mean_free_path_1e-16_ohm_m2": 23.0, "lowest_plasma_frequency_eV": 2.93, "highest_plasma_frequency_eV": 3.79, "resistivity_times_mean_free_path_along_best_axis_1e-16_ohm_m2": 19.5, "resistivity_times_mean_free_path_along_worst_axis_1e-16_ohm_m2": 31.1}, "ground_state": {"method": "r²SCAN", "program": "dft", "energy_above_hull_meV_per_atom": 0, "magnetic_order": "none"}, "notes_on_the_results": {"notes": ["The plasma frequency is 3.79 eV along a, 3.63 along c and 2.93 along b, with a root mean square of 3.47. On their own k-mesh, these sums have 0.50 states per eV and atom at the Fermi level.", "The resistivity times λ is 19.5 × 10⁻¹⁶ Ω m² along a, 21.2 along c and 31.1 along b, with a harmonic mean of 23.0."]}, "run_times": {"this_property": ["r²SCAN single point with band energies (8 atoms, 200 k-points, bands at 60 k-points): 24 s on 4 vCPUs (AMD EPYC).", "r²SCAN single point with band energies, 2 runs (8 atoms, 200 k-points): 15 s (bands at 156 k-points) and 23 s (bands at 320 k-points) on 16 vCPUs (AMD EPYC).", "BoltzTraP2, band interpolation and Boltzmann transport, 2 runs (8 atoms): 4 s (4 bands, 60 irreducible k-points) and 5 s (5 bands, 156 irreducible k-points) on 4 vCPUs (AMD EPYC).", "Together these used 12 vCPU-minutes."]}}